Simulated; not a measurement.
{"property": "adsorption energy", "adsorbate": "Cl", "adsorbate_name": "chlorine atom", "adsorbate_formula": "Cl", "surface": "α-quartz SiO₂(0001) with 9.7 geminal silanols per nm²", "series": ["Adsorption of single atoms on α-quartz SiO₂(0001) with 9.7 geminal silanols per nm², changing the element", "Adsorption of Cl on hydroxylated SiO₂, changing its form and face", "Adsorption of Cl on α-quartz SiO₂(0001), changing how the surface is ended"], "definition": "The energy of the slab with one adsorbate, less those of the relaxed clean slab and the free adsorbate, so that a negative one means binding. It has no zero-point, thermal or spin–orbit term.", "method": "Plane-wave PAW DFT, with a dipole correction and Gaussian smearing of 0.01 eV, extrapolated to none. r²SCAN+rVV10 relaxed the slabs at a cutoff of 570 eV with the Γ point. rev-vdW-DF2, RPBE-D3, HSE06-D3 and ωB97M-V are self-consistent single points on those structures, at 510 eV (570 for ωB97M-V). D3 is the dftd3 library's, with zero damping for RPBE and Becke–Johnson damping for HSE06. The free adsorbate is in a box, at Γ. The DFT code's cutoffs are the middle of a smooth edge, and its single points have its search for lower electronic states. Its runs with the adsorbate are spin-polarised, with the total moment held.", "slab": "The slab was cut from the bulk crystal, with five planes of Si. Its lowest layers are held at the bulk's places, and their cut bonds are capped with OH. Its top was annealed with the learned potential PET-MAD-S 1.6, and r²SCAN+rVV10 then chose among several forms. Its cell has 35 Si, 84 O and 28 H, and one adsorbate on one side, which is 0.70 per nm².", "search": "The learned potential PET-MAD with D3 and another learned potential proposed poses from 128 starts and 32 further moves. DFT took a few steps in 11 trials, and went on to relax 5. The search didn't look for reactions with the surface or for sites beneath it, which may lie lower. Starts were put in contact, so a barrier may lie between the gas and a structure here.", "known_errors": "Against 14 measured energies of small molecules on hydroxylated silica, r²SCAN+rVV10 failed our check. It missed them by 0.51 eV on average (95% of their mean), mostly binding too strongly, and changes between like cases by 0.30 eV (326%). The other methods' errors in the energies were 83% in rev-vdW-DF2, 78% in RPBE-D3, 101% in HSE06-D3 and 93% in ωB97M-V. All but one of those cases set a powder against the best site of a small patch of glass, which has deep hollows and strained Si. They leave out additions across a Si–O bond, by a rule made after the first results. On quartz, the one crystal, r²SCAN+rVV10's error was 5%. None of those adsorbates had Cl. In 76 adsorptions of molecules on silicon and, less often, its oxide and nitride, mostly weak ones, the mean differences from our values corrected to CCSD(T) were 8% (0.05 eV) for r²SCAN+rVV10, 10% for rev-vdW-DF2, 12% for ωB97M-V, 15% for RPBE-D3 and 17% for HSE06-D3. In 70 random cases, two searches that were at least as thorough as this one differed by over 0.05 eV in five (by up to 1.2 eV, or about 50%), and in a sixth only one of them found a minimum with the molecule whole. So a lower structure is missed in a few per cent or more. In 25 cases, 1.3 to 2 times the area moved the energy by 0.02 eV on average (1%), and 0.19 at most. In 27 cases on nine crystalline faces, a slab half as thick again moved it by 0.01 eV on average (1%) and 0.08 at most, but on rutile TiO₂(110) the thickness moved it by up to 0.3 eV (12%).", "adsorption_energy_eV": {"r²SCAN+rVV10": -0.42, "rev-vdW-DF2": -0.49, "RPBE-D3": -0.34, "HSE06-D3": -0.32, "ωB97M-V": -0.13}, "agreement": "The 5 functionals agree on the sign. They span 0.36 eV, or 86% of r²SCAN+rVV10's value.", "the_same_from_half_of_Cl2_eV": {"r²SCAN+rVV10": 0.89, "rev-vdW-DF2": 0.92, "RPBE-D3": 0.96, "HSE06-D3": 1.0, "ωB97M-V": 1.12}, "in_r²SCAN+rVV10": {"geometry": {"about": "A bond here is a distance within 0.4 Å of the sum of two covalent radii, or 0.3 Å with H, and a partial one within about 0.7 Å.", "binding": "It is near enough to the surface's O for a long or partial bond. It accepts 1 hydrogen bond.", "bonds_to_the_surface": {"adsorbate Cl to surface O (which had bonds to 1 H and 1 Si)": {"ang": [2.4]}}, "hydrogen_bonds_ang": [{"surface O–H···Cl": 2.14}], "height_of_its_lowest_Cl_over_the_outermost_O_ang": 1.95, "largest_move_in_the_slab_but_for_H_ang": {"O": 0.29}, "shortest_distance_to_its_periodic_images_ang": 12.88}, "parts_of_the_energy_eV": {"straining_the_slab": 0.21, "joining_the_two_in_those_shapes": -0.63}, "rVV10's_term_within_the_whole_eV": -0.1, "bader_charges_e": {"net_on_the_adsorbate's_atoms": -0.16, "at_its_closest_bonds_before_and_after": {"surface O (which had bonds to 1 H and 1 Si)": [-1.5, -1.37]}}, "shift_of_the_vacuum_level_on_adsorption_eV": 0.13, "moments_muB": {"free_adsorbate": 1.0, "clean_slab": 0.0, "slab_with_the_adsorbate": 1.0, "of_which_on_the_adsorbate_by_hirshfeld": 0.75}, "vibrations": {"about": "Harmonic and unscaled. The slab is fixed. Modes against the surface are rough, and those under 100 cm⁻¹ aren't listed.", "adsorbed_per_cm": [158, 106], "change_of_zero_point_energy_on_adsorption_eV": 0.02}, "other_relaxed_structures": [{"binding": "No atom of it is within bonding distance of the surface, and it has no ordinary hydrogen bond.", "energy_from_the_same_zero_eV": -0.32}], "structure": {"about": "In Å, from the slab's nearest atom, with z along the outward normal.", "cell_ang": [[12.878, 0.0, 0.0], [-6.439, 11.153, 0.0], [0.0, 0.0, 26.0]], "adsorbate": ["Cl -1.76 -0.14 1.21"], "nearest_atoms_of_the_slab": ["H 0.00 0.00 0.00", "O -2.62 -0.50 -1.00", "H -3.04 -1.38 -0.82", "O 0.78 0.27 -0.52", "Si -3.24 0.87 -1.65", "O -4.13 1.76 -0.62", "O -3.23 -3.04 -0.65", "O -1.95 1.71 -2.10", "H 0.97 1.94 -0.69", "H -5.09 1.57 -0.60"]}}, "orbital_levels_from_the_vacuum_eV": {"about": "A thin slab's edges differ from a thick crystal's, and may be those of either face. An empty level within 1.2 eV of the vacuum is left out.", "r²SCAN+rVV10": {"clean_slab_over_the_whole_zone": {"highest_filled": -8.37, "lowest_empty": -1.91}, "free_adsorbate": {"highest_filled": -8.41, "lowest_empty": -7.13}, "with_the_adsorbate_on_the_mesh": {"highest_filled": -8.1, "lowest_empty": -6.18, "shares_of_those_on_the_adsorbate": [0.92, 0.73]}}, "HSE06": {"clean_slab_over_the_whole_zone": {"highest_filled": -9.29, "lowest_empty": -1.64}, "free_adsorbate": {"highest_filled": -9.18, "lowest_empty": -6.64}, "with_the_adsorbate_on_the_mesh": {"highest_filled": -8.87, "lowest_empty": -5.72, "shares_of_those_on_the_adsorbate": [0.93, 0.76]}}}, "runs_below": "They are those on the slab with its adsorbate, and any that ran out of memory. The references' had like inputs, and are left out with their warnings. The first steps were stopped after six on purpose, which the DFT code can call a failure.", "run_times": ["relaxations with a learned potential, and not DFT, 2 runs (148 atoms): 2 to 5 s each on one shared H100.", "anneals by molecular dynamics, and relaxations with a learned potential, and not DFT (148 atoms): 32 s on one shared H100.", "search for poses with the learned potential PET-MAD-S 1.6.0 and D3 (148 atoms): 518 s on 16 vCPUs (Intel Xeon).", "r²SCAN+rVV10 first steps from several poses in the DFT code, 3 runs (148 atoms): 235 to 632 s each on 8 vCPUs (AMD EPYC).", "r²SCAN+rVV10 relaxation, 4 runs (148 atoms): 38 to 264 s each on 8 vCPUs (AMD EPYC).", "r²SCAN+rVV10 forces at displaced structures, for vibrations, in the DFT code (148 atoms): 258 s on 8 vCPUs (AMD EPYC).", "r²SCAN+rVV10 single point, 2 runs (148 atoms): 105 to 190 s each on 8 vCPUs (AMD EPYC).", "rev-vdW-DF2 and RPBE single points (148 atoms): 135 s on 8 vCPUs (AMD EPYC).", "HSE06 single point (148 atoms): 31 s on one H200.", "ωB97M-V single point (148 atoms): 50 s on one H200."]}